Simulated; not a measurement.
{"formula": "Cd3ZnTe4", "space_group": "I-42m", "property": "quasiparticle band gap", "method": {"name": "G₀W₀ from r²SCAN, without phonons or spin–orbit coupling, but for the values that name the coupling", "program": "dft", "known_error": "In our tests on 16 semiconductors with heavy atoms, none an oxide, G₀W₀ from r²SCAN missed the measured band gap by 0.2 eV on average without spin–orbit coupling, and by 0.13 with it."}, "notes": ["For the gap with spin–orbit coupling, each band edge is moved as the coupling moves it in r²SCAN.", "The DFT code gives the quasiparticle levels, and our own scripts extrapolate them in plane waves and k-points and interpolate them onto a denser mesh of k-points."], "structure": {"cell": {"a": 6.409, "c": 12.79}, "sites": [["Cd", "2a", 0, 0, 0], ["Cd", "4d", 0, 0.5, 0.25], ["Zn", "2b", 0, 0, 0.5], ["Te", "8i", 0.2377, 0.2377, 0.3803]], "relaxed_in": "r²SCAN+rVV10", "starting_structure": "a calculated one from the Alexandria database"}, "values": {"band_gap_eV": 2.01, "gap_type": "direct", "valence_top_at": "Γ", "conduction_bottom_at": "Γ", "least_direct_gap_eV": 2.01, "numerical_error_eV": 0.07, "quasiparticle_weight_at_valence_top": 0.78, "quasiparticle_weight_at_conduction_bottom": 0.8, "gap_between_the_same_states_in_r²SCAN_eV": 1.34, "gap_between_the_same_states_with_bare_exchange_eV": 6.7, "band_gap_with_spin_orbit_eV": 1.75, "least_direct_gap_with_spin_orbit_eV": 1.75}, "ground_state": {"method": "r²SCAN+rVV10", "program": "dft", "energy_above_hull_meV_per_atom": 4, "band_gap_eV": 1.3, "band_gap_with_spin_orbit_eV": 1.03, "magnetic_order": "none"}, "notes_on_the_results": {"notes": ["G₀W₀ starts from r²SCAN without rVV10, whose gap on this structure is 1.34 eV.", "On 75 k-points, with the screening and the empty bands cut off at 100 eV, G₀W₀'s gap is an unconverged 1.86 eV. Extrapolating the mesh, from 32 and 75 points, changes that by +0.02 eV. Extrapolating the basis, by runs with harder PAW files and cutoffs of up to 260 eV on a coarser mesh, and by a remainder that is fitted to higher cutoffs in small cells, changes it by +0.13 eV. The numerical error is about ±0.07 eV, mostly from the basis."]}, "run_times": {"this_property": ["G₀W₀@r²SCAN quasiparticle energies with their ground state, 3 runs (8 atoms): from 16 s (32 k-points, 664 bands, 100 eV screening cutoff) to 88 s (4 k-points, 2,572 bands, 260 eV screening cutoff) on 16 vCPUs, summing to 2.3 min.", "G₀W₀@r²SCAN quasiparticle energies with their ground state, 3 runs (8 atoms, 4 k-points): from 15 s (664 bands, 100 eV screening cutoff) to 49 s (1,336 bands, 165 eV screening cutoff) on 4 vCPUs, summing to 82 s.", "r²SCAN+rVV10 single point with band energies (8 atoms, 32 k-points, bands at 10 k-points): 20 s on 4 vCPUs (Intel Xeon Platinum 8175M).", "r²SCAN single point, 2 runs (8 atoms): 5 s (32 k-points) and 12 s (147 k-points) on 4 vCPUs (Intel Xeon).", "r²SCAN single point with band energies, 2 runs (8 atoms, 32 k-points): 6 s (bands at 3 k-points) and 19 s (bands at 39 k-points) on 4 vCPUs.", "r²SCAN+SOC single point with band energies (8 atoms, 32 k-points, with a search for the band edges over many further k-points): 31 s on 4 vCPUs (Intel Xeon 6975P-C).", "Together these used 49 vCPU-minutes."]}}